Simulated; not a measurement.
{"series": "Ions by the loss of O from MOI2, in the gas", "what_changes": "the central atom, M", "about": "These values are gathered from the members' own records, and the series may have further members that aren't given here. A pair of members is compared in the methods that have both. The methods disagree on it if two put it in opposite orders, each by more than any stated margin, and it's otherwise too close to tell if one is within that margin. Signs are counted likewise. A percentage is null where the mean size is within the margin. Agreement between methods doesn't show that they're right.", "quantities": [{"quantity": "the threshold at 0 K of dissociative attachment, with the electron on what is lost, in eV", "methods_and_checks": ["A threshold is the least energy that an electron has to bring for the parts at rest, with no barrier or resonance calculated, and a negative one means that the step gives out energy. Single points in PySCF, in a triple-zeta basis with diffuse functions (quadruple zeta for CCSD(T)), on ωB97X-D3(BJ) structures, with a shared spin–orbit shift and, unless the value is vertical, zero-point energy. A member may never have been made. Each ion has the lowest form that any start reached. Other isomers weren't searched for, and may lie lower. Thresholds of attachment aren't checked against measurements."], "members": [{"member": "e⁻ + TiOI2 → TiI2 + O⁻", "note": "ωB97M-V is 0.72 eV from CCSD(T) for this value, so the main value is unsure. CCSD(T) is unsure, since its triples move it by 1.02 eV for this value.", "ωB97M-V": 4.68, "PBE0-D3(BJ)": 4.86, "r²SCAN-D4": 5.3, "B2GP-PLYP-D3(BJ)": 5.48, "CCSD(T)": 5.4}, {"member": "e⁻ + ZrOI2 → ZrI2 + O⁻", "ωB97M-V": 6.1, "PBE0-D3(BJ)": 6.04, "r²SCAN-D4": 6.12, "B2GP-PLYP-D3(BJ)": 6.37, "CCSD(T)": 6.36}, {"member": "e⁻ + HfOI2 → HfI2 + O⁻", "note": "In ωB97M-V, HfI2 is a mixture of spins (⟨S²⟩ is 0.25, against 0.00 for a pure singlet), and no energy is corrected for that.", "ωB97M-V": 5.85, "PBE0-D3(BJ)": 6.0, "r²SCAN-D4": 6.16, "B2GP-PLYP-D3(BJ)": 6.19, "CCSD(T)": 6.09}, {"member": "e⁻ + TaOI2 → TaI2 + O⁻", "note": "The doublet of TaI2 lies too close to its quartet to be sure of its spin.", "ωB97M-V": 6.63, "PBE0-D3(BJ)": 6.59, "r²SCAN-D4": 6.8, "B2GP-PLYP-D3(BJ)": 6.96, "CCSD(T)": 6.81}, {"member": "e⁻ + MoOI2 → MoI2 + O⁻", "note": "ωB97M-V is 0.36 eV from CCSD(T) for this value, so the main value is unsure. CCSD(T) is unsure, since its triples move it by 0.61 eV for this value.", "ωB97M-V": 4.97, "PBE0-D3(BJ)": 4.99, "r²SCAN-D4": 5.21, "B2GP-PLYP-D3(BJ)": 5.49, "CCSD(T)": 5.33}, {"member": "e⁻ + WOI2 → WI2 + O⁻", "ωB97M-V": 6.07, "PBE0-D3(BJ)": 6.09, "r²SCAN-D4": 6.3, "B2GP-PLYP-D3(BJ)": 6.53, "CCSD(T)": 6.29}, {"member": "e⁻ + RuOI2 → RuI2 + O⁻", "note": "The methods disagree on the spin of RuOI2: the triplet is lower in r²SCAN-D4, by up to 0.02 eV. The relaxed RuOI2 is taken as the singlet in every method. ωB97M-V is 0.54 eV from CCSD(T) for this value, so the main value is unsure. Its own record has more doubts.", "ωB97M-V": 2.71, "PBE0-D3(BJ)": 2.85, "r²SCAN-D4": 3.27, "B2GP-PLYP-D3(BJ)": 3.65, "CCSD(T)": 3.25}, {"member": "e⁻ + CoOI2 → CoI2 + O⁻", "note": "The methods disagree on the spin of CoOI2: the quartet is lower in PBE0-D3(BJ) and r²SCAN-D4, by up to 0.56 eV. The relaxed CoOI2 is taken as the sextet in every method. ωB97M-V is 0.41 eV from CCSD(T) for this value, so the main value is unsure. Its own record has more doubts.", "ωB97M-V": 0.15, "PBE0-D3(BJ)": 0.51, "r²SCAN-D4": 1.03, "B2GP-PLYP-D3(BJ)": 0.76, "CCSD(T)": 0.56}, {"member": "e⁻ + RhOI2 → RhI2 + O⁻", "note": "The methods disagree on the spin of RhI2: the doublet is lower in B2GP-PLYP-D3(BJ), by up to 0.07 eV. The relaxed RhI2 is taken as the quartet in every method. ωB97M-V is 0.67 eV from CCSD(T) for this value, so the main value is unsure. Its own record has more doubts.", "ωB97M-V": 1.84, "PBE0-D3(BJ)": 2.16, "r²SCAN-D4": 2.67, "B2GP-PLYP-D3(BJ)": 2.97, "CCSD(T)": 2.51}, {"member": "e⁻ + IrOI2 → IrI2 + O⁻", "note": "ωB97M-V is 0.40 eV from CCSD(T) for this value, so the main value is unsure.", "ωB97M-V": 2.66, "PBE0-D3(BJ)": 2.97, "r²SCAN-D4": 3.27, "B2GP-PLYP-D3(BJ)": 3.42, "CCSD(T)": 3.06}, {"member": "e⁻ + COI2 → CI2 + O⁻", "ωB97M-V": 5.95, "PBE0-D3(BJ)": 6.03, "r²SCAN-D4": 5.96, "B2GP-PLYP-D3(BJ)": 5.97, "CCSD(T)": 5.82}, {"member": "e⁻ + SiOI2 → SiI2 + O⁻", "ωB97M-V": 3.94, "PBE0-D3(BJ)": 3.99, "r²SCAN-D4": 4.15, "B2GP-PLYP-D3(BJ)": 4.14, "CCSD(T)": 4.1}, {"member": "e⁻ + GeOI2 → GeI2 + O⁻", "ωB97M-V": 1.94, "PBE0-D3(BJ)": 2.04, "r²SCAN-D4": 2.19, "B2GP-PLYP-D3(BJ)": 2.22, "CCSD(T)": 2.28}, {"member": "e⁻ + SnOI2 → SnI2 + O⁻", "ωB97M-V": 0.98, "PBE0-D3(BJ)": 1.06, "r²SCAN-D4": 1.23, "B2GP-PLYP-D3(BJ)": 1.18, "CCSD(T)": 1.28}, {"member": "e⁻ + POI2 → PI2 + O⁻", "ωB97M-V": 3.38, "PBE0-D3(BJ)": 3.43, "r²SCAN-D4": 3.55, "B2GP-PLYP-D3(BJ)": 3.45, "CCSD(T)": 3.42}, {"member": "e⁻ + AsOI2 → AsI2 + O⁻", "ωB97M-V": 1.88, "PBE0-D3(BJ)": 2.02, "r²SCAN-D4": 2.17, "B2GP-PLYP-D3(BJ)": 1.98, "CCSD(T)": 2.08}, {"member": "e⁻ + SOI2 → SI2 + O⁻", "ωB97M-V": 2.28, "PBE0-D3(BJ)": 2.54, "r²SCAN-D4": 2.74, "B2GP-PLYP-D3(BJ)": 2.45, "CCSD(T)": 2.38}], "agreement": {"margin": 0.05, "all methods": {"on_each_member's_sign": {"agree": 17, "disagree": 0}, "on_each_pair's_order": {"agree": 124, "disagree": 7, "too_close_to_tell": 5}}, "PBE0-D3(BJ) against ωB97M-V": {"on_each_member's_sign": {"agree": 17, "disagree": 0}, "on_each_pair's_order": {"agree": 128, "disagree": 1, "too_close_to_tell": 7}, "mean_difference": 0.127, "mean_absolute_difference_as_percent_of_the_mean_size": 3.8, "mean_absolute_difference_in_changes_between_members_as_percent_of_their_mean_size": 6.0}, "r²SCAN-D4 against ωB97M-V": {"on_each_member's_sign": {"agree": 17, "disagree": 0}, "on_each_pair's_order": {"agree": 128, "disagree": 3, "too_close_to_tell": 5}, "mean_difference": 0.359, "mean_absolute_difference_as_percent_of_the_mean_size": 9.9, "mean_absolute_difference_in_changes_between_members_as_percent_of_their_mean_size": 12.2}, "B2GP-PLYP-D3(BJ) against ωB97M-V": {"on_each_member's_sign": {"agree": 17, "disagree": 0}, "on_each_pair's_order": {"agree": 127, "disagree": 4, "too_close_to_tell": 5}, "mean_difference": 0.424, "mean_absolute_difference_as_percent_of_the_mean_size": 11.6, "mean_absolute_difference_in_changes_between_members_as_percent_of_their_mean_size": 15.5}, "CCSD(T) against ωB97M-V": {"on_each_member's_sign": {"agree": 17, "disagree": 0}, "on_each_pair's_order": {"agree": 129, "disagree": 4, "too_close_to_tell": 3}, "mean_difference": 0.295, "mean_absolute_difference_as_percent_of_the_mean_size": 8.5, "mean_absolute_difference_in_changes_between_members_as_percent_of_their_mean_size": 10.3}}}, {"quantity": "the threshold at 0 K of dissociative ionisation, in eV", "methods_and_checks": ["A threshold is the least energy that an electron has to bring for the parts at rest, with no barrier or resonance calculated, and a negative one means that the step gives out energy. Single points in PySCF, in a triple-zeta basis with diffuse functions (quadruple zeta for CCSD(T)), on ωB97X-D3(BJ) structures, with a shared spin–orbit shift and, unless the value is vertical, zero-point energy. A member may never have been made. Each ion has the lowest form that any start reached. Other isomers weren't searched for, and may lie lower. The check that follows covers only the members that are marked as within it. On 16 measured thresholds of dissociative ionisation (of halomethanes, three hydrides and three carbonyls), ωB97M-V is off by a mean of 0.25 eV (2.1%), which passes the limit of 3% that was set beforehand, as do its trends."], "members": [{"member": "e⁻ + TiOI2 → TiI2⁺ + O + 2 e⁻", "note": "ωB97M-V is 0.38 eV from CCSD(T) for this value, so the main value is unsure. CCSD(T) is unsure, since its triples move it by 0.67 eV for this value.", "ωB97M-V": 14.19, "PBE0-D3(BJ)": 14.06, "r²SCAN-D4": 14.42, "B2GP-PLYP-D3(BJ)": 14.59, "CCSD(T)": 14.58}, {"member": "e⁻ + ZrOI2 → ZrI2⁺ + O + 2 e⁻", "ωB97M-V": 14.64, "PBE0-D3(BJ)": 14.39, "r²SCAN-D4": 14.57, "B2GP-PLYP-D3(BJ)": 14.67, "CCSD(T)": 14.75}, {"member": "e⁻ + HfOI2 → HfI2⁺ + O + 2 e⁻", "ωB97M-V": 14.75, "PBE0-D3(BJ)": 14.49, "r²SCAN-D4": 14.73, "B2GP-PLYP-D3(BJ)": 14.67, "CCSD(T)": 14.77}, {"member": "e⁻ + TaOI2 → TaI2⁺ + O + 2 e⁻", "ωB97M-V": 15.49, "PBE0-D3(BJ)": 15.29, "r²SCAN-D4": 15.56, "B2GP-PLYP-D3(BJ)": 15.54, "CCSD(T)": 15.57}, {"member": "e⁻ + MoOI2 → MoI2⁺ + O + 2 e⁻", "ωB97M-V": 14.75, "PBE0-D3(BJ)": 14.48, "r²SCAN-D4": 14.69, "B2GP-PLYP-D3(BJ)": 14.81, "CCSD(T)": 14.79}, {"member": "e⁻ + WOI2 → WI2⁺ + O + 2 e⁻", "ωB97M-V": 15.38, "PBE0-D3(BJ)": 15.14, "r²SCAN-D4": 15.37, "B2GP-PLYP-D3(BJ)": 15.44, "CCSD(T)": 15.3}, {"member": "e⁻ + RuOI2 → RuI2⁺ + O + 2 e⁻", "note": "The methods disagree on the spin of RuOI2: the triplet is lower in r²SCAN-D4, by up to 0.02 eV. The relaxed RuOI2 is taken as the singlet in every method. The methods disagree on the spin of RuI2⁺: the quartet is lower in ωB97M-V, by up to 0.16 eV. The relaxed RuI2⁺ is taken as the sextet in every method. Its own record has more doubts.", "ωB97M-V": 13.26, "PBE0-D3(BJ)": 12.95, "r²SCAN-D4": 13.27, "B2GP-PLYP-D3(BJ)": 13.62, "CCSD(T)": 13.39}, {"member": "e⁻ + CoOI2 → CoI2⁺ + O + 2 e⁻", "note": "The methods disagree on the spin of CoOI2: the quartet is lower in PBE0-D3(BJ) and r²SCAN-D4, by up to 0.56 eV. The relaxed CoOI2 is taken as the sextet in every method. The methods disagree on the spin of CoI2⁺: the triplet is lower in ωB97M-V, by up to 0.15 eV. The relaxed CoI2⁺ is taken as the quintet in every method. Its own record has more doubts.", "ωB97M-V": 11.31, "PBE0-D3(BJ)": 11.13, "r²SCAN-D4": 11.34, "B2GP-PLYP-D3(BJ)": 11.13, "CCSD(T)": 11.4}, {"member": "e⁻ + RhOI2 → RhI2⁺ (rearranged) + O + 2 e⁻", "note": "RhI2⁺ has 1 new I–I contact at a bonding distance (2.68 Å). So this value isn't comparable with an intact ion's. ωB97M-V is 0.76 eV from CCSD(T) for this value, so the main value is unsure. CCSD(T) is unsure, since its triples move it by 1.13 eV for this value.", "ωB97M-V": 11.9, "PBE0-D3(BJ)": 12.32, "r²SCAN-D4": 13.24, "B2GP-PLYP-D3(BJ)": 12.95, "CCSD(T)": 12.66}, {"member": "e⁻ + IrOI2 → IrI2⁺ + O + 2 e⁻", "note": "The methods disagree on the spin of IrI2⁺: the quintet is lower in PBE0-D3(BJ) and r²SCAN-D4, by up to 0.10 eV. The relaxed IrI2⁺ is taken as the triplet in every method.", "ωB97M-V": 13.27, "PBE0-D3(BJ)": 13.3, "r²SCAN-D4": 13.68, "B2GP-PLYP-D3(BJ)": 13.57, "CCSD(T)": 13.39}, {"member": "e⁻ + COI2 → CI2⁺ + O + 2 e⁻", "ωB97M-V": 15.61, "PBE0-D3(BJ)": 15.41, "r²SCAN-D4": 15.42, "B2GP-PLYP-D3(BJ)": 15.35, "CCSD(T)": 15.37}, {"member": "e⁻ + SiOI2 → SiI2⁺ + O + 2 e⁻", "ωB97M-V": 14.17, "PBE0-D3(BJ)": 13.93, "r²SCAN-D4": 14.1, "B2GP-PLYP-D3(BJ)": 14.1, "CCSD(T)": 14.18}, {"member": "e⁻ + GeOI2 → GeI2⁺ (rearranged) + O + 2 e⁻", "note": "GeI2⁺ has 1 new I–I contact at a bonding distance (3.13 Å). So this value isn't comparable with an intact ion's.", "ωB97M-V": 12.32, "PBE0-D3(BJ)": 12.22, "r²SCAN-D4": 12.52, "B2GP-PLYP-D3(BJ)": 12.44, "CCSD(T)": 12.6}, {"member": "e⁻ + SnOI2 → SnI2⁺ (rearranged) + O + 2 e⁻", "note": "SnI2⁺ has 1 new I–I contact at a bonding distance (3.15 Å). So this value isn't comparable with an intact ion's.", "ωB97M-V": 11.2, "PBE0-D3(BJ)": 11.05, "r²SCAN-D4": 11.37, "B2GP-PLYP-D3(BJ)": 11.21, "CCSD(T)": 11.43}, {"member": "e⁻ + POI2 → PI2⁺ + O + 2 e⁻", "ωB97M-V": 12.97, "PBE0-D3(BJ)": 12.96, "r²SCAN-D4": 13.17, "B2GP-PLYP-D3(BJ)": 12.87, "CCSD(T)": 12.89}, {"member": "e⁻ + AsOI2 → AsI2⁺ + O + 2 e⁻", "ωB97M-V": 11.48, "PBE0-D3(BJ)": 11.44, "r²SCAN-D4": 11.68, "B2GP-PLYP-D3(BJ)": 11.32, "CCSD(T)": 11.47}, {"member": "e⁻ + SOI2 → SI2⁺ + O + 2 e⁻", "ωB97M-V": 12.5, "PBE0-D3(BJ)": 12.45, "r²SCAN-D4": 12.65, "B2GP-PLYP-D3(BJ)": 12.43, "CCSD(T)": 12.49}], "agreement": {"margin": 0.05, "all methods": {"on_each_member's_sign": {"agree": 17, "disagree": 0}, "on_each_pair's_order": {"agree": 121, "disagree": 7, "too_close_to_tell": 8}}, "PBE0-D3(BJ) against ωB97M-V": {"on_each_member's_sign": {"agree": 17, "disagree": 0}, "on_each_pair's_order": {"agree": 131, "disagree": 1, "too_close_to_tell": 4}, "mean_difference": -0.128, "mean_absolute_difference_as_percent_of_the_mean_size": 1.3, "mean_absolute_difference_in_changes_between_members_as_percent_of_their_mean_size": 9.7}, "r²SCAN-D4 against ωB97M-V": {"on_each_member's_sign": {"agree": 17, "disagree": 0}, "on_each_pair's_order": {"agree": 126, "disagree": 4, "too_close_to_tell": 6}, "mean_difference": 0.152, "mean_absolute_difference_as_percent_of_the_mean_size": 1.5, "mean_absolute_difference_in_changes_between_members_as_percent_of_their_mean_size": 17.0}, "B2GP-PLYP-D3(BJ) against ωB97M-V": {"on_each_member's_sign": {"agree": 17, "disagree": 0}, "on_each_pair's_order": {"agree": 125, "disagree": 6, "too_close_to_tell": 5}, "mean_difference": 0.0894, "mean_absolute_difference_as_percent_of_the_mean_size": 1.5, "mean_absolute_difference_in_changes_between_members_as_percent_of_their_mean_size": 17.4}, "CCSD(T) against ωB97M-V": {"on_each_member's_sign": {"agree": 17, "disagree": 0}, "on_each_pair's_order": {"agree": 125, "disagree": 4, "too_close_to_tell": 7}, "mean_difference": 0.108, "mean_absolute_difference_as_percent_of_the_mean_size": 1.2, "mean_absolute_difference_in_changes_between_members_as_percent_of_their_mean_size": 13.0}}}, {"quantity": "the threshold at 0 K of dissociative attachment, with the electron on what remains, in eV", "methods_and_checks": ["A threshold is the least energy that an electron has to bring for the parts at rest, with no barrier or resonance calculated, and a negative one means that the step gives out energy. Single points in PySCF, in a triple-zeta basis with diffuse functions (quadruple zeta for CCSD(T)), on ωB97X-D3(BJ) structures, with a shared spin–orbit shift and, unless the value is vertical, zero-point energy. A member may never have been made. Each ion has the lowest form that any start reached. Other isomers weren't searched for, and may lie lower. Thresholds of attachment aren't checked against measurements."], "members": [{"member": "e⁻ + TiOI2 → TiI2⁻ + O", "note": "ωB97M-V is 0.79 eV from CCSD(T) for this value, so the main value is unsure. CCSD(T) is unsure, since its triples move it by 1.20 eV for this value. Its own record has more doubts.", "ωB97M-V": 4.47, "PBE0-D3(BJ)": 4.52, "r²SCAN-D4": 5.02, "B2GP-PLYP-D3(BJ)": 5.29, "CCSD(T)": 5.26}, {"member": "e⁻ + ZrOI2 → ZrI2⁻ + O", "note": "The methods disagree on the spin of ZrI2⁻: the quartet is lower in PBE0-D3(BJ) and r²SCAN-D4, by up to 0.13 eV. The relaxed ZrI2⁻ is taken as the doublet in every method.", "ωB97M-V": 5.82, "PBE0-D3(BJ)": 5.92, "r²SCAN-D4": 6.1, "B2GP-PLYP-D3(BJ)": 6.16, "CCSD(T)": 6.03}, {"member": "e⁻ + HfOI2 → HfI2⁻ + O", "ωB97M-V": 5.85, "PBE0-D3(BJ)": 5.94, "r²SCAN-D4": 6.28, "B2GP-PLYP-D3(BJ)": 6.06, "CCSD(T)": 5.96}, {"member": "e⁻ + TaOI2 → TaI2⁻ + O", "note": "The methods disagree on the spin of TaI2⁻: the quintet is lower in PBE0-D3(BJ) and r²SCAN-D4, by up to 0.16 eV. The relaxed TaI2⁻ is taken as the triplet in every method.", "ωB97M-V": 6.05, "PBE0-D3(BJ)": 6.3, "r²SCAN-D4": 6.75, "B2GP-PLYP-D3(BJ)": 6.5, "CCSD(T)": 6.33}, {"member": "e⁻ + MoOI2 → MoI2⁻ + O", "note": "CCSD(T) is unsure, since its triples move it by 0.90 eV for this value.", "ωB97M-V": 3.53, "PBE0-D3(BJ)": 3.51, "r²SCAN-D4": 3.9, "B2GP-PLYP-D3(BJ)": 4.06, "CCSD(T)": 3.8}, {"member": "e⁻ + WOI2 → WI2⁻ + O", "note": "CCSD(T) is unsure, since its triples move it by 0.71 eV for this value.", "ωB97M-V": 5.19, "PBE0-D3(BJ)": 5.1, "r²SCAN-D4": 5.49, "B2GP-PLYP-D3(BJ)": 5.67, "CCSD(T)": 5.31}, {"member": "e⁻ + RuOI2 → RuI2⁻ + O", "note": "The methods disagree on the spin of RuOI2: the triplet is lower in r²SCAN-D4, by up to 0.02 eV. The relaxed RuOI2 is taken as the singlet in every method. ωB97M-V is 0.64 eV from CCSD(T) for this value, so the main value is unsure. Its own record has more doubts.", "ωB97M-V": 1.03, "PBE0-D3(BJ)": 1.42, "r²SCAN-D4": 2.03, "B2GP-PLYP-D3(BJ)": 2.05, "CCSD(T)": 1.67}, {"member": "e⁻ + CoOI2 → CoI2⁻ + O", "note": "The methods disagree on the spin of CoOI2: the quartet is lower in PBE0-D3(BJ) and r²SCAN-D4, by up to 0.56 eV. The relaxed CoOI2 is taken as the sextet in every method. ωB97M-V is 0.44 eV from CCSD(T) for this value, so the main value is unsure. Its own record has more doubts.", "ωB97M-V": -1.3, "PBE0-D3(BJ)": -0.86, "r²SCAN-D4": -0.24, "B2GP-PLYP-D3(BJ)": -1.01, "CCSD(T)": -0.85}, {"member": "e⁻ + RhOI2 → RhI2⁻ + O", "note": "ωB97M-V is 0.75 eV from CCSD(T) for this value, so the main value is unsure. CCSD(T) is unsure, since its triples move it by 1.10 eV for this value.", "ωB97M-V": -0.42, "PBE0-D3(BJ)": 0.13, "r²SCAN-D4": 0.85, "B2GP-PLYP-D3(BJ)": 0.66, "CCSD(T)": 0.33}, {"member": "e⁻ + IrOI2 → IrI2⁻ + O", "note": "ωB97M-V is 0.44 eV from CCSD(T) for this value, so the main value is unsure. CCSD(T) is unsure, since its triples move it by 0.79 eV for this value. Its own record has more doubts.", "ωB97M-V": 0.75, "PBE0-D3(BJ)": 1.18, "r²SCAN-D4": 1.7, "B2GP-PLYP-D3(BJ)": 1.54, "CCSD(T)": 1.19}, {"member": "e⁻ + COI2 → CI2⁻ + O", "ωB97M-V": 5.21, "PBE0-D3(BJ)": 5.09, "r²SCAN-D4": 5.1, "B2GP-PLYP-D3(BJ)": 5.14, "CCSD(T)": 5.03}, {"member": "e⁻ + SiOI2 → SiI2⁻ + O", "ωB97M-V": 3.7, "PBE0-D3(BJ)": 3.49, "r²SCAN-D4": 3.73, "B2GP-PLYP-D3(BJ)": 3.77, "CCSD(T)": 3.71}, {"member": "e⁻ + GeOI2 → GeI2⁻ + O", "ωB97M-V": 1.51, "PBE0-D3(BJ)": 1.51, "r²SCAN-D4": 1.74, "B2GP-PLYP-D3(BJ)": 1.77, "CCSD(T)": 1.78}, {"member": "e⁻ + SnOI2 → SnI2⁻ + O", "ωB97M-V": 0.51, "PBE0-D3(BJ)": 0.52, "r²SCAN-D4": 0.76, "B2GP-PLYP-D3(BJ)": 0.71, "CCSD(T)": 0.76}, {"member": "e⁻ + POI2 → PI2⁻ + O", "ωB97M-V": 2.73, "PBE0-D3(BJ)": 2.85, "r²SCAN-D4": 3.16, "B2GP-PLYP-D3(BJ)": 2.84, "CCSD(T)": 2.71}, {"member": "e⁻ + AsOI2 → AsI2⁻ + O", "note": "The methods disagree on the spin of AsI2⁻: the triplet is lower in PBE0-D3(BJ) and r²SCAN-D4, by up to 0.12 eV. The relaxed AsI2⁻ is taken as the singlet in every method.", "ωB97M-V": 1.24, "PBE0-D3(BJ)": 1.4, "r²SCAN-D4": 1.73, "B2GP-PLYP-D3(BJ)": 1.34, "CCSD(T)": 1.34}, {"member": "e⁻ + SOI2 → SI2⁻ + O", "ωB97M-V": 1.57, "PBE0-D3(BJ)": 1.65, "r²SCAN-D4": 1.85, "B2GP-PLYP-D3(BJ)": 1.63, "CCSD(T)": 1.62}], "agreement": {"margin": 0.05, "all methods": {"on_each_member's_sign": {"agree": 16, "disagree": 1}, "on_each_pair's_order": {"agree": 123, "disagree": 9, "too_close_to_tell": 4}}, "PBE0-D3(BJ) against ωB97M-V": {"on_each_member's_sign": {"agree": 16, "disagree": 1}, "on_each_pair's_order": {"agree": 132, "disagree": 0, "too_close_to_tell": 4}, "mean_difference": 0.131, "mean_absolute_difference_as_percent_of_the_mean_size": 6.1, "mean_absolute_difference_in_changes_between_members_as_percent_of_their_mean_size": 8.9}, "r²SCAN-D4 against ωB97M-V": {"on_each_member's_sign": {"agree": 16, "disagree": 1}, "on_each_pair's_order": {"agree": 126, "disagree": 5, "too_close_to_tell": 5}, "mean_difference": 0.501, "mean_absolute_difference_as_percent_of_the_mean_size": 17.2, "mean_absolute_difference_in_changes_between_members_as_percent_of_their_mean_size": 15.5}, "B2GP-PLYP-D3(BJ) against ωB97M-V": {"on_each_member's_sign": {"agree": 16, "disagree": 1}, "on_each_pair's_order": {"agree": 126, "disagree": 7, "too_close_to_tell": 3}, "mean_difference": 0.396, "mean_absolute_difference_as_percent_of_the_mean_size": 13.5, "mean_absolute_difference_in_changes_between_members_as_percent_of_their_mean_size": 14.2}, "CCSD(T) against ωB97M-V": {"on_each_member's_sign": {"agree": 16, "disagree": 1}, "on_each_pair's_order": {"agree": 128, "disagree": 4, "too_close_to_tell": 4}, "mean_difference": 0.267, "mean_absolute_difference_as_percent_of_the_mean_size": 9.7, "mean_absolute_difference_in_changes_between_members_as_percent_of_their_mean_size": 11.2}}}]}